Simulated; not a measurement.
{"formula": "Ba2BiMnS5", "space_group": "Cmc2_1", "property": "band gap and magnetic moments under pressure", "method": {"name": "r²SCAN+rVV10, from cells of slightly less and more volume with the shape and atoms relaxed, at 0 K", "program": "dft", "known_error": "In our tests of r²SCAN on nine mostly stiff crystals without moments, the gap's dE/d ln V was on average 1.0 eV from the measured one and its dE/dP 7 meV per GPa, though a soft crystal's error per GPa can be many times that, and those tests say nothing of a magnet's slopes."}, "notes": ["The slopes leave out spin–orbit coupling, which can change them.", "The remaining notes are on the crystal's structure and ground state.", "Without spin–orbit coupling, the gap in r²SCAN+rVV10 of a compound of Pb, Bi or Po can be far wider than the real one, as it is in PbTe and Bi₂Te₃.", "r²SCAN+rVV10 can choose the wrong magnetic order, or give one to a crystal that really has none."], "caution": "Some of these results are doubtful; see the notes after them.", "structure": {"cell": {"a": 4.206, "b": 17.775, "c": 12.738}, "sites": [["Ba", "4a", 0, 0.1173, 0], ["Ba", "4a", 0, 0.1327, 0.3562], ["Bi", "4a", 0, 0.1993, 0.6603], ["Mn", "4a", 0, 0.4523, 0.2642], ["S", "4a", 0, 0.0198, 0.6947], ["S", "4a", 0, 0.2971, 0.0168], ["S", "4a", 0, 0.3232, 0.3167], ["S", "4a", 0, 0.3437, 0.6764], ["S", "4a", 0, 0.4932, 0.9206]], "relaxed_in": "r²SCAN+rVV10", "starting_structure": "a calculated one from the Alexandria database"}, "values": {"gap_slope_with_pressure_meV_per_GPa": 2.3, "gap_slope_with_log_volume_eV": -0.1, "least_direct_gap_slope_with_log_volume_eV": -0.16, "log_moment_slope_with_log_volume": 0.05, "hydrostatic_bulk_modulus_GPa": 43.8}, "ground_state": {"method": "r²SCAN+rVV10", "program": "dft", "energy_above_hull_meV_per_atom": 43, "band_gap_eV": 0.16, "band_gap_with_spin_orbit_eV": 0.15, "magnetic_order": "antiferromagnetic"}, "notes_on_the_results": {"notes": ["With 1% less and more volume (steps of 0.01 in ln V), and the shape and atoms relaxed, in the same magnetic order, the pressure changes by +0.45 and −0.43 GPa, which is a bulk modulus of 43.8 GPa. Each 1% of volume changes a by 0.14%, b by 0.42% and c by 0.44%.", "The r²SCAN+rVV10 gap changes by +1 meV when squeezed and by −1 meV when stretched, so dE/d ln V is −0.10 eV and dE/dP is 2.3 meV per GPa.", "The least direct gap changes by +1 meV when squeezed and by −2 meV when stretched, so its dE/d ln V is −0.16 eV and its dE/dP is 3.7 meV per GPa.", "The integral of the spin density's size, which is 0.49 μB per atom, changes by −0.05% when squeezed and by +0.05% when stretched, so d ln m/d ln V is 0.05.", "A slope of under 1 eV in the volume is within the method's error, so even its sign is unsure.", "The remaining notes are on the crystal's structure and ground state.", "Against the structure on which the magnetic orders were first compared, the lowest one's relaxation shifts atoms by up to 0.09 Å.", "The ground state's band edges weren't searched for again with spin–orbit coupling, so its gap with that may be too wide."]}, "run_times": {"this_property": ["r²SCAN+rVV10 relaxation in a fixed cell, 9 runs (36 atoms, 48 k-points, spin-polarised): from 65 s (1 step) to 3.9 min (6 steps) on 16 vCPUs (AMD EPYC), summing to 20 min.", "r²SCAN+rVV10 single point with band energies, 3 runs (36 atoms, 48 k-points, bands at 81 k-points, spin-polarised): 3.2 to 3.5 min each on 16 vCPUs (AMD EPYC), summing to 10 min.", "Together these used 8.0 vCPU-hours."]}}